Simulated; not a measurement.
{"subject": "A step of wet etching: the Si–Si bond of Si(OH)₃–SiH₂PH₂, attacked in water by water, with 3 further water molecules", "context": "The cluster is a free molecule that stands for one site of phosphorus-doped silicon, with no lattice to hold it. The etchant is met in rinses and every aqueous bath. Clusters and etchants are crossed systematically, so this needn't be a workable etch, and one step's rate isn't a film's etch rate.", "cluster_smiles": "O[Si:1](O)(O)[SiH2:2]P", "etchant_smiles": "[OH2:3]", "numbered_atoms": "1 is the centre, 2 leaves it, and 3 or an atom like it attacks. Protons on N, O, S and halogens are free to move, so the names are of the starting forms.", "total_charge": 0, "method": {"search": "A learned potential (OrbMol-v2), with a correction for the solvent that we fitted to DFT, searched at random for the complexes, intermediates and saddles, with protons passing directly or by way of the other molecules. It kept only paths on which the named etchant breaks the named bond, though a water may bind the centre too, and which leave the cluster's other bonds whole. So an attack by another of the molecules, on another bond or on a capping group may be faster. Most of that search ran on a quicker network that we taught to copy the potential, which then refined the lowest. All structures are closed shells, so no path by way of radicals, or of the solid's own electrons and holes, was searched.", "structures_and_vibrations": "B3LYP-D4 in PySCF, in a C-PCM continuum of water with SMD's radii (but at least 2 Å for metals), then converged the lowest candidates, followed each saddle downhill to both its ends by relaxations in short steps, and gave the vibrations, by differences of its forces. Its basis is def2-SVP on H to F, and def2-TZVP on heavier atoms without the main groups' f functions, with diffuse functions on N, chalcogens and halogens. Every structure, vibration and energy here is from DFT or beyond. ", "energies": "Final energies are single points by PySCF, in the def2-TZVPD basis with density fitting, in SMD's continuum of water at 25 °C, with SMD18's radii for Br and I and at least 2 Å for each metal. Elements past Kr have def2's scalar-relativistic core potentials, and there is no other relativity, no spin–orbit coupling and no counterpoise correction. The second continuum is C-PCM, with 1.2 times the van der Waals radii (1.32 Å for H, and at least 2.4 Å for metals) and no surface tensions. The values in a vacuum are on the same structures. There most ions with two or more negative charges don't bind their last electrons, which only the basis holds in. CCSD(T) is a composite estimate of its basis limit in a vacuum, with ωB97M-V's solvation energy added: Hartree–Fock in quadruple zeta, MP2's correlation extrapolated from triple and quadruple zeta (both by PySCF), and Psi4's DLPNO-CCSD(T) less its local MP2 in triple zeta, with its normal cut-offs, but for a tight one on pairs and looser ones on triples. The bases are jun-cc-pV(n+d)Z for H, B to F and Al to Cl, cc-pwCVnZ for the d block, and aug-cc-pwCVnZ less its highest diffuse shell for the heavier p block, with core potentials from Cu on. The d block's outer cores and the heavier p block's d shells are correlated, and other cores are frozen. On 14 small reactions of ours, the local approximation was 0.014 eV (0.6% of their mean size) from canonical CCSD(T) on average, and at most 0.04 eV (3%), and bound every complex a little too weakly.", "charges_and_bond_orders": "Charges, Wiberg's bond orders (both in intrinsic atomic orbitals) and frontier levels are ωB97M-V's in SMD. Atoms are numbered by their lines in that point's own structure, and angles are in degrees.", "free_energies": "A free energy adds to each method's energy the zero-point and thermal terms of a rigid rotor and harmonic oscillator, with Grimme's free-rotor entropy for soft modes, at 1 mol/L. Each state is the lowest arrangement that was found for it, with no symmetry number or entropy of conformers, so values are for one bond. Changes of conformer and of hydrogen bonds, the moves of protons away from an intermediate's centre or within the reactants' and products' complexes, and a metal's uptake of water are all taken to be fast.", "barriers_and_rates": "The barrier is the largest rise in free energy along the path, from the separate reactants, their complex, or any intermediate that is reached before that rise's top. B3LYP-D4, with estimated thermal terms, judges which minima off the path are so reached. But where such a minimum seemed deep enough to raise the barrier, and its way in lay within about 30 kJ/mol of that top, ωB97M-V at 25 °C settles it for all methods. Every method's barrier is along the path that is lowest by ωB97M-V, which needn't be its own lowest. Rates are Eyring's, with no tunnelling or recrossing. The continuum is that of pure water at 25 °C at every temperature, which is a rough stand-in for a hot or concentrated bath, and its own entropy is counted in the energy. Bringing molecules together costs a gas's entropy here, so a barrier from the separate reactants probably grows too fast with temperature, by roughly 15 kJ/mol in 100 K, and these rates give no reliable activation energy."}, "known_errors": "These calculations missed their check against measurements, in every method. On 31 measured rates of molecules in water, ωB97M-V's barriers are 13 kJ/mol (17%) off on average, which is over a hundredfold in rate. It orders 49 of 53 clearly different pairs of molecules' rates rightly, but its differences are about as far off as the measured ones are large. Against 19 etch rates of Si, Ge and their compounds, each taken as one site's barrier, it's 27 kJ/mol (30%) off, and orders only 16 of 21 clear pairs rightly, so it doesn't predict selectivities. Its 22 activation energies are 30 kJ/mol (51%) too low on average. No molecule tested an oxidation, fluoride's attack on Si, or any bond of Si or Ge but Si–O, and nothing tested HfO₂, ZrO₂, a low-k film or any III–V compound but AlN. For Si–Si and Si–H bonds, ωB97M-V's barriers are 4 kJ/mol (5%) off on average against five etch rates of silicon, in baths with no oxidant. In our own tests, three new searches in place of the one, with an earlier and less thorough way of following them up, moved 102 barriers by 4 kJ/mol (6%) on average, 13 of them by over 10, and by at most 26. Converging and vibrating the structures again in a triple-zeta basis on every atom moved 21 smaller cases' barriers by 1.2 kJ/mol (1.4%) on average, and by at most 4. The forces leave out the grid's response. Adding it, on a finer grid, moved 34 structures' free energies by 0.3 kJ/mol on average (0.4% of a typical barrier), and by at most 3.", "separate_reactants": {"about": "The zero of every level is the cluster alone at 1 mol/L, and the etchant together with its waters at 13.8 mol/L, which is pure water's 55.3 shared among such clusters, each in the continuum.", "cluster": {"centre": "Si2", "centre's_charge": 1.57, "centre's_neighbours": [{"atoms": "Si2–Si5", "group": "SiH₂(P), which leaves", "length_ang": 2.34, "bond_order": 0.87, "charge": 0.27}, {"atoms": "Si2–O1", "group": "OH", "length_ang": 1.652, "bond_order": 0.73, "charge": -0.92, "hydrogen_bonds_accepted": 0, "angle_from_the_leaving_atom": 110}, {"atoms": "Si2–O3", "group": "OH", "length_ang": 1.649, "bond_order": 0.74, "charge": -0.91, "hydrogen_bonds_accepted": 0, "angle_from_the_leaving_atom": 111}, {"atoms": "Si2–O4", "group": "OH", "length_ang": 1.644, "bond_order": 0.75, "charge": -0.91, "hydrogen_bonds_accepted": 0, "angle_from_the_leaving_atom": 116}], "highest_filled_eV": -9.053, "lowest_empty_eV": 0.71}, "etchant_with_its_waters": {"molecules": "4 H₂O", "highest_filled_eV": -11.552}}, "mechanism": "associative: the centre takes a new group, and the bond breaks afterwards", "lowest_path_found": [{"point": "the reactants' complex", "molecules": "Si₂H₇PO₃ + 4 H₂O", "free_energy_at_25_C_kJ_per_mol": {"ωB97M-V": 11.9, "PBE0-D3(BJ)": 7.4, "r²SCAN-D4": 7.5, "LC-ωPBE-D3(BJ)": 12.7, "CCSD(T)": 13.8, "ωB97M-V in C-PCM": 8.9}, "energy_without_thermal_terms_by_ωB97M-V_kJ_per_mol": -38.7, "centre": "Si2", "centre's_charge": 1.54, "centre's_neighbours": [{"atoms": "Si2–Si5", "group": "SiH₂(P), which leaves", "length_ang": 2.343, "bond_order": 0.89, "charge": 0.29}, {"atoms": "Si2–O1", "group": "OH", "length_ang": 1.64, "bond_order": 0.78, "charge": -0.93, "hydrogen_bonds_accepted": 0, "angle_from_the_leaving_atom": 106}, {"atoms": "Si2–O3", "group": "OH", "length_ang": 1.653, "bond_order": 0.73, "charge": -0.91, "hydrogen_bonds_accepted": 0, "angle_from_the_leaving_atom": 114}, {"atoms": "Si2–O4", "group": "OH", "length_ang": 1.647, "bond_order": 0.74, "charge": -0.91, "hydrogen_bonds_accepted": 1, "angle_from_the_leaving_atom": 112}]}, {"point": "saddle 1", "what": "Between the two ends of its descents, Si2–O7 forms.", "unstable_mode_per_cm": "90i", "that_mode_mostly_changes": ["Si2–O7"], "free_energy_at_25_C_kJ_per_mol": {"ωB97M-V": 53.7, "PBE0-D3(BJ)": 57.0, "r²SCAN-D4": 55.4, "LC-ωPBE-D3(BJ)": 56.5, "CCSD(T)": 59.3, "ωB97M-V in C-PCM": 54.7}, "energy_without_thermal_terms_by_ωB97M-V_kJ_per_mol": -0.2, "note": "By ωB97M-V, with the thermal terms, it lies under a neighbouring minimum, and so is no barrier from that side.", "centre": "Si2", "centre's_charge": 1.53, "centre's_neighbours": [{"atoms": "Si2–Si5", "group": "SiH₂(P), which leaves", "length_ang": 2.338, "bond_order": 0.88, "charge": 0.29}, {"atoms": "Si2–O1", "group": "OH", "length_ang": 1.705, "bond_order": 0.66, "charge": -0.94, "hydrogen_bonds_accepted": 0, "angle_from_the_leaving_atom": 101}, {"atoms": "Si2–O3", "group": "OH", "length_ang": 1.678, "bond_order": 0.69, "charge": -0.88, "hydrogen_bonds_accepted": 1, "angle_from_the_leaving_atom": 117}, {"atoms": "Si2–O4", "group": "OH", "length_ang": 1.664, "bond_order": 0.72, "charge": -0.91, "hydrogen_bonds_accepted": 0, "angle_from_the_leaving_atom": 118}, {"atoms": "Si2–O7", "group": "OH₂", "length_ang": 2.247, "bond_order": 0.22, "charge": -0.75, "hydrogen_bonds_accepted": 0, "angle_from_the_leaving_atom": 84}]}, {"point": "intermediate 1", "what": "an adduct", "molecules": "Si₂H₉PO₄ + 3 H₂O", "free_energy_at_25_C_kJ_per_mol": {"ωB97M-V": 54.3, "PBE0-D3(BJ)": 56.1, "r²SCAN-D4": 54.1, "LC-ωPBE-D3(BJ)": 55.8, "CCSD(T)": 59.8, "ωB97M-V in C-PCM": 56.0}, "energy_without_thermal_terms_by_ωB97M-V_kJ_per_mol": -1.7, "centre": "Si2", "centre's_charge": 1.53, "centre's_neighbours": [{"atoms": "Si2–Si5", "group": "SiH₂(P), which leaves", "length_ang": 2.347, "bond_order": 0.87, "charge": 0.27}, {"atoms": "Si2–O1", "group": "OH", "length_ang": 1.726, "bond_order": 0.63, "charge": -0.95, "hydrogen_bonds_accepted": 0, "angle_from_the_leaving_atom": 98}, {"atoms": "Si2–O3", "group": "OH", "length_ang": 1.686, "bond_order": 0.68, "charge": -0.88, "hydrogen_bonds_accepted": 1, "angle_from_the_leaving_atom": 118}, {"atoms": "Si2–O4", "group": "OH", "length_ang": 1.671, "bond_order": 0.72, "charge": -0.92, "hydrogen_bonds_accepted": 0, "angle_from_the_leaving_atom": 119}, {"atoms": "Si2–O7", "group": "OH₂", "length_ang": 2.07, "bond_order": 0.3, "charge": -0.73, "hydrogen_bonds_accepted": 0, "angle_from_the_leaving_atom": 87}]}, {"point": "saddle 2", "what": "Between the two ends of its descents, Si2–Si5 breaks and H21 moves from O4 to O8.", "unstable_mode_per_cm": "124i", "that_mode_mostly_changes": ["Si2–Si5"], "free_energy_at_25_C_kJ_per_mol": {"ωB97M-V": 94.5, "PBE0-D3(BJ)": 91.8, "r²SCAN-D4": 87.4, "LC-ωPBE-D3(BJ)": 110.0, "CCSD(T)": 107.7, "ωB97M-V in C-PCM": 99.9}, "energy_without_thermal_terms_by_ωB97M-V_kJ_per_mol": 37.9, "centre": "Si2", "centre's_charge": 1.82, "centre's_neighbours": [{"atoms": "Si2–Si5", "group": "SiH₂(P), which leaves", "length_ang": 3.087, "bond_order": 0.31, "charge": -0.15}, {"atoms": "Si2–O1", "group": "OH", "length_ang": 1.65, "bond_order": 0.75, "charge": -0.9, "hydrogen_bonds_accepted": 0, "angle_from_the_leaving_atom": 84}, {"atoms": "Si2–O3", "group": "OH", "length_ang": 1.666, "bond_order": 0.7, "charge": -0.88, "hydrogen_bonds_accepted": 1, "angle_from_the_leaving_atom": 83}, {"atoms": "Si2–O4", "group": "OH", "length_ang": 1.694, "bond_order": 0.62, "charge": -0.87, "hydrogen_bonds_accepted": 1, "angle_from_the_leaving_atom": 177}, {"atoms": "Si2–O7", "group": "OH", "length_ang": 1.658, "bond_order": 0.71, "charge": -0.87, "hydrogen_bonds_accepted": 1, "angle_from_the_leaving_atom": 82}], "other_changing_bonds": [{"atoms": "O4–H21", "length_ang": 1.567, "bond_order": 0.17}, {"atoms": "O8–H21", "length_ang": 1.023, "bond_order": 0.66}]}, {"point": "intermediate 2", "what": "an intermediate with the bond broken and a new group on the centre", "molecules": "SiH₄O₄ + SiH₄P⁻ + H₃O⁺ + 2 H₂O", "free_energy_at_25_C_kJ_per_mol": {"ωB97M-V": 67.5, "PBE0-D3(BJ)": 61.7, "r²SCAN-D4": 58.5, "LC-ωPBE-D3(BJ)": 82.8, "CCSD(T)": 79.3, "ωB97M-V in C-PCM": 76.4}, "energy_without_thermal_terms_by_ωB97M-V_kJ_per_mol": 15.4, "centre": "Si2", "centre's_charge": 1.95, "centre's_neighbours": [{"atoms": "Si2–Si5", "group": "SiH₂(P), which leaves", "length_ang": 4.193, "bond_order": 0, "charge": -0.16}, {"atoms": "Si2–O1", "group": "OH", "length_ang": 1.635, "bond_order": 0.75, "charge": -0.92, "hydrogen_bonds_accepted": 0, "angle_from_the_leaving_atom": 148}, {"atoms": "Si2–O3", "group": "OH", "length_ang": 1.622, "bond_order": 0.79, "charge": -0.94, "hydrogen_bonds_accepted": 0, "angle_from_the_leaving_atom": 46}, {"atoms": "Si2–O4", "group": "OH", "length_ang": 1.625, "bond_order": 0.77, "charge": -0.94, "hydrogen_bonds_accepted": 0, "angle_from_the_leaving_atom": 96}, {"atoms": "Si2–O10", "group": "OH", "length_ang": 1.665, "bond_order": 0.67, "charge": -0.87, "hydrogen_bonds_accepted": 1, "angle_from_the_leaving_atom": 79}]}, {"point": "saddle 3", "what": "Between the two ends of its descents, H12 moves from O8 to O9 and H23 moves from O9 to Si5.", "unstable_mode_per_cm": "312i", "that_mode_mostly_changes": ["O8–H12", "O9–H12"], "free_energy_at_25_C_kJ_per_mol": {"ωB97M-V": 65.4, "PBE0-D3(BJ)": 56.8, "r²SCAN-D4": 50.0, "LC-ωPBE-D3(BJ)": 75.9, "CCSD(T)": 78.4, "ωB97M-V in C-PCM": 71.5}, "energy_without_thermal_terms_by_ωB97M-V_kJ_per_mol": 21.8, "note": "By ωB97M-V, with the thermal terms, it lies under a neighbouring minimum, and so is no barrier from that side.", "centre": "Si2", "centre's_charge": 1.95, "centre's_neighbours": [{"atoms": "Si2–Si5", "group": "SiH₂(P), which leaves", "length_ang": 4.356, "bond_order": 0, "charge": -0.15}, {"atoms": "Si2–O1", "group": "OH", "length_ang": 1.634, "bond_order": 0.76, "charge": -0.92, "hydrogen_bonds_accepted": 0, "angle_from_the_leaving_atom": 46}, {"atoms": "Si2–O3", "group": "OH", "length_ang": 1.652, "bond_order": 0.7, "charge": -0.89, "hydrogen_bonds_accepted": 1, "angle_from_the_leaving_atom": 112}, {"atoms": "Si2–O4", "group": "OH", "length_ang": 1.621, "bond_order": 0.78, "charge": -0.94, "hydrogen_bonds_accepted": 0, "angle_from_the_leaving_atom": 70}, {"atoms": "Si2–O10", "group": "OH", "length_ang": 1.633, "bond_order": 0.75, "charge": -0.92, "hydrogen_bonds_accepted": 0, "angle_from_the_leaving_atom": 139}], "other_changing_bonds": [{"atoms": "Si5–H23", "length_ang": 2.192, "bond_order": 0.23}, {"atoms": "O8–H12", "length_ang": 1.282, "bond_order": 0.36}, {"atoms": "O9–H12", "length_ang": 1.149, "bond_order": 0.48}, {"atoms": "O9–H23", "length_ang": 1.042, "bond_order": 0.64}]}, {"point": "the products' complex", "molecules": "SiH₄O₄ + SiH₅P + 3 H₂O", "free_energy_at_25_C_kJ_per_mol": {"ωB97M-V": -96.4, "PBE0-D3(BJ)": -80.6, "r²SCAN-D4": -92.8, "LC-ωPBE-D3(BJ)": -84.9, "CCSD(T)": -91.7, "ωB97M-V in C-PCM": -98.5}, "energy_without_thermal_terms_by_ωB97M-V_kJ_per_mol": -143.5, "centre": "Si2", "centre's_charge": 1.94, "centre's_neighbours": [{"atoms": "Si2–Si5", "group": "SiH₃(P), which leaves", "length_ang": 4.572, "bond_order": 0, "charge": 0.57}, {"atoms": "Si2–O1", "group": "OH", "length_ang": 1.655, "bond_order": 0.7, "charge": -0.9, "hydrogen_bonds_accepted": 1}, {"atoms": "Si2–O3", "group": "OH", "length_ang": 1.637, "bond_order": 0.75, "charge": -0.92, "hydrogen_bonds_accepted": 0}, {"atoms": "Si2–O4", "group": "OH", "length_ang": 1.626, "bond_order": 0.78, "charge": -0.94, "hydrogen_bonds_accepted": 0}, {"atoms": "Si2–O9", "group": "OH", "length_ang": 1.627, "bond_order": 0.77, "charge": -0.94, "hydrogen_bonds_accepted": 0}]}], "barrier": {"at_25_C_kJ_per_mol": {"ωB97M-V": 94.5, "PBE0-D3(BJ)": 91.8, "r²SCAN-D4": 87.4, "LC-ωPBE-D3(BJ)": 110.0, "CCSD(T)": 107.7, "ωB97M-V in C-PCM": 99.9}, "range_over_the_methods_kJ_per_mol": 22.6, "that_range_as_percent_of_ωB97M-V's_barrier": 24, "by_ωB97M-V_it_runs": "from the separate reactants to saddle 2", "its_parts_by_ωB97M-V_kJ_per_mol": {"energy_in_a_vacuum": 35.9, "the_continuum": 2.0, "zero_point_energy": 9.0, "thermal_enthalpy": -4.1, "minus_T_times_entropy": 51.7}, "the_same_rise_by_the_structures'_B3LYP-D4_kJ_per_mol": 104.6}, "rates": [{"celsius": 25, "barrier_by_ωB97M-V_kJ_per_mol": 94.5, "log10_of_the_rate_per_second_in_pure_water": {"ωB97M-V": -3.8, "PBE0-D3(BJ)": -3.3, "r²SCAN-D4": -2.5, "LC-ωPBE-D3(BJ)": -6.5, "CCSD(T)": -6.1, "ωB97M-V in C-PCM": -4.7}}, {"celsius": 80, "barrier_by_ωB97M-V_kJ_per_mol": 104.7, "log10_of_the_rate_per_second_in_pure_water": {"ωB97M-V": -2.6, "PBE0-D3(BJ)": -2.2, "r²SCAN-D4": -1.6, "LC-ωPBE-D3(BJ)": -4.9, "CCSD(T)": -4.6, "ωB97M-V in C-PCM": -3.4}}, {"celsius": 160, "barrier_by_ωB97M-V_kJ_per_mol": 119.7, "log10_of_the_rate_per_second_in_pure_water": {"ωB97M-V": -1.5, "PBE0-D3(BJ)": -1.2, "r²SCAN-D4": -0.6, "LC-ωPBE-D3(BJ)": -3.4, "CCSD(T)": -3.1, "ωB97M-V in C-PCM": -2.1}}], "another_path": {"mechanism": "associative: the centre takes a new group, and the bond breaks afterwards", "points": ["the reactants' complex", {"point": "saddle 4", "what": "Between the two ends of its descents, Si2–O10 forms, H21 moves from O8 to O7 and H25 moves from O10 to O8.", "unstable_mode_per_cm": "624i", "that_mode_mostly_changes": ["O7–H21", "O8–H21"], "free_energy_at_25_C_kJ_per_mol": {"ωB97M-V": 91.2, "PBE0-D3(BJ)": 81.6, "r²SCAN-D4": 76.8, "LC-ωPBE-D3(BJ)": 86.7, "CCSD(T)": 101.8, "ωB97M-V in C-PCM": 97.6}, "energy_without_thermal_terms_by_ωB97M-V_kJ_per_mol": 34.7, "note": "By ωB97M-V, with the thermal terms, it lies under a neighbouring minimum, and so is no barrier from that side.", "centre": "Si2", "centre's_charge": 1.55, "centre's_neighbours": [{"atoms": "Si2–Si5", "group": "SiH₂(P), which leaves", "length_ang": 2.371, "bond_order": 0.83, "charge": 0.24}, {"atoms": "Si2–O1", "group": "OH", "length_ang": 1.715, "bond_order": 0.63, "charge": -0.88, "hydrogen_bonds_accepted": 1, "angle_from_the_leaving_atom": 118}, {"atoms": "Si2–O3", "group": "OH", "length_ang": 1.691, "bond_order": 0.7, "charge": -0.92, "hydrogen_bonds_accepted": 0, "angle_from_the_leaving_atom": 124}, {"atoms": "Si2–O4", "group": "OH", "length_ang": 1.779, "bond_order": 0.56, "charge": -0.96, "hydrogen_bonds_accepted": 0, "angle_from_the_leaving_atom": 91}, {"atoms": "Si2–O10", "group": "OH", "length_ang": 1.812, "bond_order": 0.5, "charge": -0.86, "hydrogen_bonds_accepted": 1, "angle_from_the_leaving_atom": 89}], "other_changing_bonds": [{"atoms": "O7–H21", "length_ang": 1.242, "bond_order": 0.39}, {"atoms": "O8–H21", "length_ang": 1.18, "bond_order": 0.45}, {"atoms": "O8–H25", "length_ang": 1.056, "bond_order": 0.6}, {"atoms": "O10–H25", "length_ang": 1.451, "bond_order": 0.24}]}, {"point": "intermediate 3", "what": "an adduct", "molecules": "Si₂H₈PO₄⁻ + H₃O⁺ + 2 H₂O", "free_energy_at_25_C_kJ_per_mol": {"ωB97M-V": 92.0, "PBE0-D3(BJ)": 85.5, "r²SCAN-D4": 81.6, "LC-ωPBE-D3(BJ)": 89.6, "CCSD(T)": 101.4, "ωB97M-V in C-PCM": 98.4}, "energy_without_thermal_terms_by_ωB97M-V_kJ_per_mol": 28.7, "centre": "Si2", "centre's_charge": 1.56, "centre's_neighbours": [{"atoms": "Si2–Si5", "group": "SiH₂(P), which leaves", "length_ang": 2.363, "bond_order": 0.83, "charge": 0.24}, {"atoms": "Si2–O1", "group": "OH", "length_ang": 1.724, "bond_order": 0.61, "charge": -0.85, "hydrogen_bonds_accepted": 1, "angle_from_the_leaving_atom": 119}, {"atoms": "Si2–O3", "group": "OH", "length_ang": 1.696, "bond_order": 0.69, "charge": -0.92, "hydrogen_bonds_accepted": 0, "angle_from_the_leaving_atom": 121}, {"atoms": "Si2–O4", "group": "OH", "length_ang": 1.772, "bond_order": 0.55, "charge": -0.97, "hydrogen_bonds_accepted": 0, "angle_from_the_leaving_atom": 90}, {"atoms": "Si2–O10", "group": "OH", "length_ang": 1.799, "bond_order": 0.54, "charge": -0.9, "hydrogen_bonds_accepted": 1, "angle_from_the_leaving_atom": 90}]}, {"point": "saddle 5", "what": "Between the two ends of its descents, Si2–Si5 breaks.", "unstable_mode_per_cm": "148i", "that_mode_mostly_changes": ["Si2–Si5"], "free_energy_at_25_C_kJ_per_mol": {"ωB97M-V": 102.1, "PBE0-D3(BJ)": 96.2, "r²SCAN-D4": 93.7, "LC-ωPBE-D3(BJ)": 111.8, "CCSD(T)": 115.2, "ωB97M-V in C-PCM": 107.7}, "energy_without_thermal_terms_by_ωB97M-V_kJ_per_mol": 42.2, "centre": "Si2", "centre's_charge": 1.78, "centre's_neighbours": [{"atoms": "Si2–Si5", "group": "SiH₂(P), which leaves", "length_ang": 2.932, "bond_order": 0.4, "charge": -0.1}, {"atoms": "Si2–O1", "group": "OH", "length_ang": 1.658, "bond_order": 0.74, "charge": -0.91, "hydrogen_bonds_accepted": 0, "angle_from_the_leaving_atom": 89}, {"atoms": "Si2–O3", "group": "OH", "length_ang": 1.692, "bond_order": 0.65, "charge": -0.85, "hydrogen_bonds_accepted": 1, "angle_from_the_leaving_atom": 81}, {"atoms": "Si2–O4", "group": "OH", "length_ang": 1.659, "bond_order": 0.73, "charge": -0.9, "hydrogen_bonds_accepted": 0, "angle_from_the_leaving_atom": 85}, {"atoms": "Si2–O10", "group": "OH", "length_ang": 1.699, "bond_order": 0.62, "charge": -0.9, "hydrogen_bonds_accepted": 1, "angle_from_the_leaving_atom": 173}]}, "intermediate 2", "saddle 3", "the products' complex"], "barrier_at_25_C_kJ_per_mol": {"ωB97M-V": 102.1, "PBE0-D3(BJ)": 96.2, "r²SCAN-D4": 93.7, "LC-ωPBE-D3(BJ)": 111.8, "CCSD(T)": 115.2, "ωB97M-V in C-PCM": 107.7}}, "net_reaction": {"about": "That bond's reaction with the neutral reagent, between separate molecules in the continuum with no explicit water, each at 1 mol/L but for water, which is pure. Against eight measured equilibria, ωB97M-V's net reactions are 28 kJ/mol (109%) too favourable for the four in which HF replaces a borate's OH, and 6 (47%) off on average for the rest.", "smiles": "O + O[Si](O)(O)[SiH2]P >> O[Si](O)(O)O + [SiH3]P", "free_energy_at_25_C_kJ_per_mol": {"ωB97M-V": -127.7, "PBE0-D3(BJ)": -106.4, "r²SCAN-D4": -120.9, "LC-ωPBE-D3(BJ)": -112.9, "CCSD(T)": -123.5, "ωB97M-V in C-PCM": -133.5}, "energy_without_thermal_terms_by_ωB97M-V_kJ_per_mol": -109.8}, "other_saddles_or_held_points": {"about": "These are the structures' own B3LYP-D4 energies, with no thermal terms, above the reactants' complex. None is on the paths above.", "list": [{"between": ["the reactants' complex", "intermediate 2"], "is_a_saddle": true, "energy_kJ_per_mol": 120.5, "changing_bonds_ang": ["Si–Si 3.11", "O–H 1.50", "O–H 1.03", "O–H 1.09", "O–H 1.38"]}]}, "starts_in_the_search": 8987, "series": ["Si(OH)₃ bound to a substituted Si, in which what changes is the group that leaves", "Si(OH)₃–SiH₂PH₂ with each etchant"], "structures_ang": {"the separate cluster": ["O -0.393 1.979 -0.287", "Si -0.224 0.755 0.810", "O 1.249 0.777 1.551", "O -1.218 1.119 2.068", "Si -0.586 -1.304 -0.241", "P 0.922 -1.603 -1.924", "H -0.029 1.864 -1.179", "H 2.030 0.522 1.036", "H -2.163 1.239 1.892", "H -0.431 -2.432 0.715", "H -1.947 -1.375 -0.836", "H 0.741 -0.302 -2.471", "H 2.048 -1.238 -1.135"], "the reactants' complex": ["O -1.273 0.161 -0.891", "Si 0.161 -0.394 -1.462", "O -0.022 -1.688 -2.475", "O 1.081 -1.049 -0.264", "Si 1.209 1.443 -2.469", "P 1.416 3.049 -0.868", "O -0.938 0.777 2.790", "O -0.226 -3.042 1.186", "O 1.575 0.628 1.735", "O -2.188 -1.168 1.288", "H -1.706 -0.324 -0.140", "H -0.589 -1.581 -3.253", "H 1.315 -0.438 0.497", "H 0.460 1.918 -3.664", "H 2.584 1.073 -2.900", "H 1.845 4.094 -1.729", "H 0.045 3.420 -0.880", "H 0.681 0.723 2.155", "H -0.980 0.554 3.732", "H -0.387 -3.818 0.627", "H 0.331 -2.443 0.637", "H -3.095 -1.490 1.399", "H 1.751 1.488 1.316", "H -1.597 -1.965 1.301", "H -1.452 0.070 2.333"], "saddle 1": ["O 2.059 -2.256 0.248", "Si 0.704 -1.242 0.449", "O 1.013 -0.613 1.974", "O -0.436 -2.449 0.343", "Si 0.952 0.205 -1.371", "P -0.385 -0.604 -3.029", "O -1.200 -0.098 0.792", "O 1.367 2.111 2.352", "O -1.069 2.606 1.228", "O -3.156 -0.694 -1.051", "H 2.922 -1.824 0.167", "H 1.792 -1.014 2.392", "H -0.049 -3.316 0.144", "H 2.373 0.263 -1.818", "H 0.507 1.597 -1.109", "H 0.354 -1.796 -3.246", "H 0.194 0.119 -4.105", "H -1.925 -0.288 0.149", "H -1.171 0.886 0.901", "H 1.265 1.133 2.272", "H 1.419 2.283 3.304", "H -0.928 3.080 0.394", "H -0.175 2.561 1.650", "H -3.813 0.010 -1.166", "H -2.613 -0.661 -1.863"], "intermediate 1": ["O 1.989 -2.208 0.251", "Si 0.616 -1.182 0.454", "O 1.001 -0.574 1.979", "O -0.479 -2.438 0.333", "Si 0.954 0.202 -1.411", "P -0.388 -0.614 -3.064", "O -1.135 -0.128 0.784", "O 1.343 2.128 2.441", "O -1.043 2.528 1.196", "O -3.103 -0.681 -0.996", "H 2.844 -1.765 0.158", "H 1.817 -0.965 2.328", "H -0.051 -3.281 0.119", "H 2.379 0.225 -1.847", "H 0.527 1.612 -1.206", "H 0.333 -1.820 -3.265", "H 0.196 0.083 -4.154", "H -1.879 -0.318 0.153", "H -1.103 0.862 0.905", "H 1.246 1.152 2.333", "H 1.332 2.281 3.398", "H -0.883 2.991 0.360", "H -0.170 2.534 1.664", "H -3.751 0.035 -1.086", "H -2.593 -0.661 -1.829"], "saddle 2": ["O -2.043 1.902 0.429", "Si -0.714 0.940 0.254", "O 0.113 0.482 1.625", "O 0.364 2.122 -0.304", "Si -2.639 -1.312 1.120", "P -2.709 -3.043 -0.451", "O -0.557 -0.040 -1.075", "O 2.764 1.314 -0.780", "O 2.855 0.130 1.486", "O 1.867 -0.510 -2.333", "H -2.814 1.445 0.798", "H -0.344 -0.201 2.143", "H 0.333 2.977 0.151", "H -2.405 -2.176 2.346", "H -4.138 -1.119 1.267", "H -1.301 -3.162 -0.639", "H -2.883 -2.226 -1.605", "H 0.943 -0.400 -2.005", "H -1.068 -0.866 -1.037", "H 2.943 0.838 0.115", "H 1.853 1.754 -0.622", "H 3.308 0.617 2.192", "H 1.889 0.236 1.666", "H 2.542 0.577 -1.464", "H 1.841 -0.281 -3.276"], "intermediate 2": ["O -4.065 -0.647 0.943", "Si -2.526 -0.402 0.447", "O -2.672 0.701 -0.732", "O -1.884 -1.834 0.026", "Si 0.190 1.957 -1.708", "P 1.454 0.097 -2.300", "O 0.848 -2.149 -0.068", "O 0.918 -0.621 1.997", "O 2.441 1.328 1.383", "O -1.557 0.169 1.675", "H -4.235 -1.346 1.593", "H 1.548 0.164 1.760", "H 0.984 -1.293 1.231", "H 0.624 2.959 -2.766", "H 1.140 2.449 -0.617", "H 0.794 -0.246 -3.508", "H 2.642 0.571 -2.920", "H 2.037 1.759 0.599", "H 1.201 -1.595 -0.816", "H -1.708 1.072 1.997", "H 1.281 -3.016 -0.127", "H -1.826 1.149 -1.070", "H 3.311 1.018 1.081", "H -0.909 -1.969 -0.047", "H -0.030 -0.274 1.947"], "saddle 3": ["O -1.869 1.326 0.507", "Si -2.170 -0.184 1.056", "O -1.344 -0.506 2.450", "O -1.763 -1.343 -0.002", "Si 0.419 1.478 -2.027", "P 1.871 -0.213 -2.643", "O 0.798 -2.210 -0.293", "O 1.339 -0.693 1.867", "O 1.621 1.545 0.960", "O -3.761 -0.267 1.418", "H -1.086 1.462 -0.081", "H 1.492 0.487 1.391", "H 1.271 -1.314 1.092", "H -0.822 0.905 -2.675", "H 0.721 2.599 -2.998", "H 2.033 -0.095 -4.049", "H 3.103 0.404 -2.302", "H 1.169 2.173 1.552", "H 1.201 -1.835 -1.113", "H -4.403 0.142 0.818", "H 0.958 -3.167 -0.327", "H -1.491 0.070 3.216", "H 1.118 1.590 0.048", "H -0.832 -1.662 -0.112", "H 0.427 -0.690 2.248"], "the products' complex": ["O 0.797 1.145 -0.632", "Si 0.325 0.032 -1.762", "O -0.600 0.681 -2.947", "O 1.690 -0.549 -2.428", "Si -3.473 0.221 0.775", "P -2.001 1.933 0.991", "O 2.270 -0.183 1.330", "O 0.054 -1.846 1.405", "O -0.644 -1.085 -1.086", "O 3.600 -1.433 -0.738", "H 0.068 1.547 -0.110", "H -0.189 1.303 -3.566", "H 2.421 -0.877 -1.837", "H -2.856 -0.994 1.359", "H -4.759 0.494 1.467", "H -2.908 2.969 0.651", "H -2.127 2.077 2.397", "H 1.835 0.472 0.740", "H 2.660 0.323 2.059", "H -0.607 -1.523 2.036", "H 0.849 -1.281 1.551", "H -3.732 0.011 -0.670", "H -0.429 -1.392 -0.165", "H 4.468 -1.039 -0.915", "H 3.287 -1.006 0.094"], "saddle 4": ["O -0.949 1.164 -1.071", "Si 0.737 1.401 -0.863", "O 1.387 2.897 -1.307", "O 1.121 0.777 -2.485", "Si 1.986 -0.334 0.162", "P 1.046 -2.358 -0.341", "O -2.419 0.022 0.829", "O -0.919 0.886 2.509", "O -2.145 -2.636 0.683", "O 0.423 2.097 0.779", "H -1.170 0.843 -1.959", "H -0.387 0.189 2.926", "H -2.352 -0.972 0.747", "H 3.406 -0.331 -0.302", "H 2.034 -0.325 1.652", "H 1.227 -2.300 -1.747", "H 2.166 -3.192 -0.089", "H -2.683 -3.058 -0.006", "H -1.933 0.409 0.042", "H 0.058 2.997 0.752", "H -1.688 0.394 1.761", "H 1.680 2.911 -2.229", "H -1.218 -2.731 0.372", "H 0.888 -0.148 -2.646", "H -0.293 1.399 1.830"], "intermediate 3": ["O -0.995 1.125 -1.062", "Si 0.714 1.314 -0.928", "O 1.435 2.732 -1.516", "O 0.854 0.558 -2.524", "Si 2.003 -0.420 0.028", "P 0.906 -2.401 -0.296", "O -2.375 0.117 0.829", "O -0.703 0.708 2.659", "O -2.344 -2.444 0.499", "O 0.469 2.032 0.703", "H -1.256 0.765 -1.924", "H -0.168 -0.044 2.960", "H -2.407 -0.894 0.680", "H 3.351 -0.519 -0.607", "H 2.238 -0.369 1.501", "H 1.133 -2.499 -1.692", "H 1.943 -3.294 0.082", "H -2.856 -2.748 -0.267", "H -1.852 0.527 0.037", "H -0.099 2.819 0.705", "H -1.766 0.281 1.647", "H 1.592 3.394 -0.827", "H -1.402 -2.603 0.260", "H 1.726 0.667 -2.928", "H -0.140 1.193 1.980"], "saddle 5": ["O 2.812 -0.759 1.544", "Si 1.259 -0.692 0.968", "O 0.332 0.646 1.429", "O 0.771 -1.614 -0.322", "Si 2.163 1.227 -1.057", "P 0.468 1.215 -2.630", "O -2.617 0.846 -1.392", "O -2.124 -2.126 1.675", "O -2.239 0.354 1.090", "O 0.549 -1.760 2.081", "H 3.439 -0.202 1.060", "H -1.142 -2.120 1.829", "H -3.161 1.639 -1.529", "H 2.005 2.660 -0.592", "H 3.440 1.333 -1.857", "H 0.735 -0.051 -3.216", "H 0.973 1.977 -3.718", "H -1.258 0.552 1.253", "H -1.748 1.052 -1.815", "H 0.646 -1.514 3.012", "H -2.320 -0.660 1.265", "H 0.626 1.504 1.085", "H -2.413 0.544 0.091", "H 1.073 -1.315 -1.190", "H -2.267 -2.736 0.934"]}, "run_times": ["search by a learned potential (OrbMol-v2) plus a model of solvation (25 atoms): 788 s on 32 vCPUs (AMD EPYC).", "convergence of saddles, with the descents to their ends, by B3LYP-D4 in C-PCM water, in PySCF, 6 runs (25 atoms): 458 to 671 s each on 8 vCPUs (AMD EPYC, Intel Xeon).", "relaxation of the lowest candidates by B3LYP-D4 in C-PCM water, in PySCF, 6 runs (25 atoms): 39 to 711 s each on 8 vCPUs (AMD EPYC).", "vibrations by B3LYP-D4 in C-PCM water, in PySCF, 11 runs (13 to 25 atoms): 103 to 1,429 s each on 16 vCPUs (AMD EPYC, Intel Xeon).", "def2-TZVPD single points in PySCF, in four functionals in SMD water, and in ωB97M-V also in C-PCM and a vacuum, 16 runs (3 to 25 atoms): 18 to 991 s each on 4 vCPUs (AMD EPYC, Intel Xeon).", "search by a learned potential (OrbMol-v2) plus a model of solvation, 2 runs (12 to 13 atoms): 113 to 287 s each on 16 vCPUs (AMD EPYC).", "relaxation of the lowest candidates by B3LYP-D4 in C-PCM water, in PySCF, 5 runs (3 to 13 atoms): 17 to 185 s each on 4 vCPUs (AMD EPYC).", "vibrations by B3LYP-D4 in C-PCM water, in PySCF, 4 runs (3 to 12 atoms): 7 to 235 s each on 4 vCPUs (AMD EPYC, Intel Xeon).", "search by a learned potential (OrbMol-v2) plus a model of solvation, 3 runs (3 to 9 atoms): 10 to 208 s each on 4 vCPUs (AMD EPYC)."]}